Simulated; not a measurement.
{"formula": "CsCmMo2O8", "space_group": "Pccm", "property": "electric field gradients and quadrupole couplings", "method": {"name": "r²SCAN", "program": "dft", "known_error": "In our tests on 74 crystals, none a known magnet or with a U, 83 quadrupole couplings lay typically 10% from the measured ones, but small ones can be far off, and in four salts with nearly degenerate d orbitals Fe's Mössbauer splittings were mostly 1.6 to 3 times too large."}, "notes": ["The gradients are for atoms at rest. Vzz is the tensor's principal value of largest size. A coupling is the size of eQVzz/h, for the isotope's tabulated quadrupole moment Q (Stone, IAEA, INDC(NDS)-0833, 2021). A site's number counts its element's sites in the structure's order.", "Spin–orbit coupling is left out, which can move the gradients at and beside Cm. In our tests it moved some heavy elements' by next to nothing, and Bi's in Bi₂Se₃ by over half.", "The gradients are those of the magnetic state, whose order, uneven filling of the orbitals or slight distortion can give a site a gradient or an asymmetry that the structure's symmetry forbids. Where it makes a site's atoms differ, the largest is given. An NQR line leaves out the hyperfine field of that order, which would split it.", "The remaining notes are on the crystal's structure and ground state.", "Nearly all the compounds of Cm from which the hull is built are copies of like elements' compounds, so a missing competing phase is likelier than usual.", "In a wide-gap oxide of Ti, V, Nb, Ta, Mo or W, the gap in r²SCAN is typically 0 to 15% below the measured edge of absorption, by our tests.", "With spin–orbit coupling a gap in r²SCAN is usually too narrow, so it needn't be nearer the real one than the gap without.", "r²SCAN can choose the wrong magnetic order, or give one to a crystal that really has none."], "caution": "Some of these results are doubtful; see the notes after them.", "values": {"sites": {"Cs": {"Vzz_1e21_V_per_m2": 6.28, "asymmetry": 0.56, "isotope": "133Cs", "quadrupole_coupling_size_MHz": 0.521, "highest_NQR_line_MHz": 0.108}, "Cm": {"Vzz_1e21_V_per_m2": null}, "Mo": {"Vzz_1e21_V_per_m2": -7.47, "asymmetry": 0.32, "isotope": "95Mo", "quadrupole_coupling_size_MHz": 3.97, "highest_NQR_line_MHz": 1.17}, "O1": {"Vzz_1e21_V_per_m2": -3.08, "asymmetry": 0.96, "Vzz_axis": "at 89° to its shortest bond (to Mo)", "isotope": "17O", "quadrupole_coupling_size_MHz": 1.91, "highest_NQR_line_MHz": 0.508}, "O2": {"Vzz_1e21_V_per_m2": 0.82, "asymmetry": 0.05, "Vzz_axis": "at 26° to its shortest bond (to Mo)", "isotope": "17O", "quadrupole_coupling_size_MHz": 0.506, "highest_NQR_line_MHz": 0.152}, "O3": {"Vzz_1e21_V_per_m2": 2.86, "asymmetry": 0.83, "Vzz_axis": "at 13° to its shortest bond (to Mo)", "isotope": "17O", "quadrupole_coupling_size_MHz": 1.77, "highest_NQR_line_MHz": 0.482}}}, "structure": {"cell": {"a": 5.105, "b": 9.632, "c": 8.208}, "sites": [["Cs", "2e", 0, 0, 0.25], ["Cm", "2g", 0, 0.5, 0.25], ["Mo", "4q", 0.4797, 0.3018, 0], ["O", "4q", 0.2558, 0.5688, 0], ["O", "4q", 0.3796, 0.8605, 0], ["O", "8r", 0.2664, 0.3102, 0.1711]], "relaxed_in": "r²SCAN", "starting_structure": "a guess, made by putting other elements into another crystal's structure, with its cell estimated from like compounds, by learned potentials and a fit to DFT's volumes"}, "ground_state": {"method": "r²SCAN", "program": "dft", "energy_above_hull_meV_per_atom": 0, "magnetic_order": "antiferromagnetic"}, "notes_on_the_results": {"notes": ["In 10²¹ V/m², Vzz comes out as −27.2 (asymmetry 0.18) at Cm. That isn't given as a value, since the f shell may be partly filled, and this calculation can't be relied on for which of its orbitals are filled.", "By Löwdin's projections, O1's p orbital along the axis of Vzz holds 1.70 electrons, and the two across it 1.60 each on average; O2's p orbital along the axis of Vzz holds 1.52 electrons, and the two across it 1.58 each on average; O3's p orbital along the axis of Vzz holds 1.53 electrons, and the two across it 1.64 each on average. These counts move charge from anions to cations, so they compare only between sites with like neighbours, and to about 0.03 electron. In our tests an imbalance of under 0.2 electron followed the gradient poorly.", "Where the asymmetry is near 1, Vzz's sign and axis say little."]}, "run_times": {"this_property": ["r²SCAN single point with electric field gradients (24 atoms, 108 k-points, spin-polarised): 28 s on 16 vCPUs (AMD EPYC).", "r²SCAN single point (24 atoms, 108 k-points, spin-polarised): 1.7 min on 16 vCPUs (Intel Xeon).", "Together these used 35 vCPU-minutes."]}}